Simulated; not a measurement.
{"formula": "LuVO4", "space_group": "I4_1/amd", "property": "relaxed structure and ground state", "method": {"name": "PBE+U (U = 2.4 eV on V)", "program": "dft", "in_general": "The crystal is relaxed with density functional theory in a plane-wave PAW code, using PBE+U, with spin. That is PBE, a GGA functional, with Dudarev's U of 2.4 eV on V, 2.8 eV on Cr, 3.9 eV on Mn, 3.5 eV on Fe, 3.32 eV on Co, 6.2 eV on Ni, 4.38 eV on Mo and 6.2 eV on W. DFT starts from a learned potential's guess (PET-MAD or PET-OMat) where that lies near the starting structure, and from the starting structure too where the guess goes far. A few collinear magnetic orders are tried wherever a moment survives, and the relaxation keeps the starting symmetry unless such an order, or an order of the orbitals, lowers it. All this is at 0 K, for perfectly ordered crystals, without zero-point energy, spin–orbit coupling or long-range dispersion forces. Each U acts on the metal's d orbitals, made orthogonal to its neighbours' orbitals. The values are those that Wang et al. use (2021, Sci. Rep. 11, 15496), but we refitted V's, Cr's and Fe's to measured enthalpies, since theirs act on other orbitals and are too strong on these. With a U the d electrons can settle in several states, so the DFT code searches for the lowest within the cell. Where its orbitals have less symmetry than the crystal, the atoms are free to follow.", "caveats": ["The reference energies of O₂, F₂, Cl₂ and each metal with a U, and most values of U, were fitted to measured formation enthalpies, which may have included this crystal's."]}, "values": {"volume_Å3_per_atom": 13.13, "density_g_per_cm3": 6.11, "formation_energy_eV_per_atom": -3.133, "band_gap_eV": 2.96, "least_direct_gap_eV": 2.96, "magnetic_order": "none"}, "structure": {"origin_choice": 2, "cell": {"a": 7.091, "c": 6.267}, "sites": [["Lu", "4a", 0, 0.75, 0.125], ["V", "4b", 0, 0.25, 0.375], ["O", "16h", 0, 0.0634, 0.1995]], "relaxed_in": "PBE+U (U = 2.4 eV on V)", "starting_structure": "a measured one from the Crystallography Open Database", "before_relaxation": {"space_group": "I4_1/amd", "origin_choice": 2, "cell": {"a": 7.023, "c": 6.23}, "sites": [["Lu", "4a", 0, 0.75, 0.125], ["V", "4b", 0, 0.25, 0.375], ["O", "16h", 0, 0.0638, 0.2039]]}}, "measured": ["Measured at 298 K: a = 7.023 Å and c = 6.230 Å (Patwe et al., American Mineralogist, 2009; COD 9013518). The relaxed volume is 2.5% larger. In the measured cell, the relaxed fractional coordinates put every atom within 0.03 Å of its measured place."], "notes_on_the_results": {"notes": ["Relaxed LuVO₄: space group I4_1/amd, 12 atoms in the primitive cell, 13.13 Å³ per atom, 6.11 g/cm³", "Neighbours: Lu has 8 O (4 at 2.27 and 4 at 2.43 Å) [distorted LuO₈ triangular dodecahedron]. V has 4 O at 1.72 Å [VO₄ tetrahedron, angles 101 to 114°]. O has 1 V at 1.72 Å and 2 Lu at 2.27 and 2.43 Å. The shortest Lu–V distance is 3.13 Å, Lu–Lu 3.88 Å and V–V 3.88 Å.", "Formation energy: −3.133 eV per atom, from hcp Lu (space group P6_3/mmc), V's fitted energy and O₂'s fitted energy.", "Magnetism: no moments survive from a start with parallel spins.", "Occupations of the d shells' natural orbitals, out of 1 for each spin, with U = 2.4 eV on V: V, 0.36 × 2, 0.34, 0.30, 0.28 in both spins.", "Band gap (PBE+U): 2.96 eV, direct, at Γ."]}, "run_times": {"this_calculation": ["PBE+U single point, 2 runs (12 atoms): 7 s (4×4×4 k-mesh, spin-polarised) and 37 s (256 k-points) on 4 vCPUs.", "PBE+U relaxation (12 atoms, 4×4×4 k-mesh, 6 steps): 31 s on 4 vCPUs (Intel Xeon).", "PBE+U single point with band energies, 2 runs (12 atoms, 256 k-points): 10 s (bands at 4 k-points) and 15 s (bands at 60 k-points) on 4 vCPUs (AMD EPYC).", "Together these used 6.7 vCPU-minutes."]}}